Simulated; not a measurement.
{"formula": "Ni3Al", "space_group": "Pm-3m", "property": "sound speeds, the Debye temperature, and rough estimates of the thermal conductivity", "method": {"name": "Christoffel's equation for sound, starting from the crystal as relaxed in vdW-DF3-opt2", "program": "VASP 6.6.1", "run_in": "vdW-DF3-opt2", "by_quantity": ["Debye temperature, longitudinal speed of sound, transverse speed of sound: vdW-DF3-opt2, from the elastic constants"], "in_general": "The elastic constants, from strained cells in the ground state's own method, give the speeds and the Debye temperature. Cahill's model gives the conductivity of a glass, and Slack's formula a rough one for the crystal, with no scattering calculated and the anharmonicity guessed from Poisson's ratio. In our test on 51 measured crystals, with r²SCAN's elastic constants, Slack's was typically off by a factor of 2.6, either way. The ground state's own program gives the stresses. Our own scripts fit the elastic constants to them, and apply the published formulas."}, "values": {"longitudinal_sound_speed_of_a_polycrystal_in_km/s": 6.41, "shear_sound_speed_of_a_polycrystal_in_km/s": 3.44, "Debye_mean_of_the_sound_speeds_in_km/s": 3.78, "highest_sound_speed_in_any_direction_in_km/s": 6.98, "lowest_sound_speed_in_any_direction_in_km/s": 2.57, "acoustic_impedance_of_a_polycrystal_in_MRayl": 48.7, "Debye_temperature_from_the_elastic_constants_in_K": 505, "least_lattice_thermal_conductivity_at_300_K_by_Cahill's_model_in_W/(m_K)": 1.23, "lattice_thermal_conductivity_at_300_K_by_Slack's_formula_in_W/(m_K)": null}, "structure": {"cell": {"a": 3.541}, "sites": [["Ni", "3c", 0, 0.5, 0.5], ["Al", "1a", 0, 0, 0]], "relaxed_in": "vdW-DF3-opt2", "starting_structure": "a calculated one from the Materials Project"}, "notes_on_the_results": {"notes": ["Sound, from the elastic constants by VASP's vdW-DF3-opt2: in a polycrystal 6.41 km/s lengthwise and 3.44 in shear, from a bulk modulus of 192 GPa, a shear modulus of 90.1 GPa and a density of 7.59 g/cm³. Its acoustic impedance is 48.7 MRayl.", "The three waves' speeds in km/s are 5.84, 4.19 and 4.19 along a. Over all directions they range from 2.57 to 6.98.", "Debye temperature: 505 K, from a mean speed of 3.78 km/s, which is over the single crystal's directions and weights the slowest waves most.", "Cahill's model gives 1.23 W/(m K) at 300 K for the conductivity that its lattice would have as a glass, which is roughly the least that it could have.", "In vdW-DF3-opt2 it is a metal, whose electrons carry and scatter heat, so Slack's estimate is left out."]}, "run_times": {"this_calculation": ["The learned potential PET-OMat, finite-difference Hessian to precondition DFT's relaxation, 3 runs (4 atoms): 1 s each on 4 vCPUs (AMD EPYC), summing to 3 s.", "VASP, vdW-DF3-opt2 relaxation in a fixed cell for the elastic constants, 3 runs (4 atoms, 21×21×21 k-mesh, spin-polarised, 1 step): 2.6 to 14 min each on 16 vCPUs (AMD EPYC), summing to 30 min.", "Together these used 7.9 vCPU-hours."]}}